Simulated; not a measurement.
{"formula": "Li3CeSb2", "space_group": "P-3m1", "property": "band gap and magnetic moments under pressure", "method": {"name": "r²SCAN, from cells of slightly less and more volume with the shape and atoms relaxed, at 0 K", "program": "dft", "known_error": "In our tests of r²SCAN on nine mostly stiff crystals without moments, the gap's dE/d ln V was on average 1.0 eV from the measured one and its dE/dP 7 meV per GPa, though a soft crystal's error per GPa can be many times that, and those tests say nothing of a magnet's slopes."}, "notes": ["The slopes leave out spin–orbit coupling, which can change them.", "The remaining notes are on the crystal's structure and ground state.", "r²SCAN leaves the 4f electron of trivalent Ce at the Fermi level, which can make an insulator a metal. A partly filled 4f shell has several states in r²SCAN, and a calculation can end in one that is up to 0.1 eV per atom above the lowest.", "In our tests on intermetallic compounds and pnictides of trivalent Ce, HSE06 narrowed the gap in over a third, and widened it in most others. So the gap in r²SCAN can be too wide as well as too narrow.", "r²SCAN can choose the wrong magnetic order, or give one to a crystal that really has none."], "values": {"gap_slope_with_pressure_meV_per_GPa": -89.5, "gap_slope_with_log_volume_eV": 3.87, "least_direct_gap_slope_with_log_volume_eV": 3.82, "log_moment_slope_with_log_volume": 0.17, "hydrostatic_bulk_modulus_GPa": 43.2}, "structure": {"cell": {"a": 4.619, "c": 7.419}, "sites": [["Li", "1a", 0, 0, 0], ["Li", "2d", "1/3", "2/3", 0.1426], ["Ce", "1b", 0, 0, 0.5], ["Sb", "2d", "1/3", "2/3", 0.7562]], "relaxed_in": "r²SCAN", "starting_structure": "a calculated one from the Materials Project"}, "ground_state": {"method": "r²SCAN", "program": "dft", "energy_above_hull_meV_per_atom": 0, "band_gap_eV": 0.58, "band_gap_with_spin_orbit_eV": 0.51, "magnetic_order": "antiferromagnetic"}, "notes_on_the_results": {"notes": ["With 2% less and more volume (steps of 0.02 in ln V), and the shape and atoms relaxed, in the same magnetic order, the pressure changes by +0.90 and −0.83 GPa, which is a bulk modulus of 43.2 GPa. Each 1% of volume changes a by 0.33% and c by 0.34%.", "The r²SCAN gap changes by −77 meV when squeezed and by +77 meV when stretched, so dE/d ln V is 3.87 eV and dE/dP is −89.5 meV per GPa.", "The least direct gap changes by −76 meV when squeezed and by +76 meV when stretched, so its dE/d ln V is 3.82 eV and its dE/dP is −88.5 meV per GPa.", "The integral of the spin density's size, which is 0.20 μB per atom, changes by −0.32% when squeezed and by +0.34% when stretched, so d ln m/d ln V is 0.17."]}, "run_times": {"this_property": ["r²SCAN relaxation in a fixed cell, 7 runs (12 atoms, 144 k-points, spin-polarised): from 35 s (1 step) to 78 s (3 steps) on 16 vCPUs (AMD EPYC), summing to 6.5 min.", "r²SCAN single point with band energies, 3 runs (12 atoms, 144 k-points, bands at 45 k-points, spin-polarised): 32 to 42 s each on 16 vCPUs (AMD EPYC), summing to 1.8 min.", "Together these used 2.2 vCPU-hours."]}}